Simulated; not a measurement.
{"formula": "Sr2MnIr3Ge4", "space_group": "P-4m2", "property": "relaxed structure and formation energy", "method": {"name": "r²SCAN", "program": "dft", "known_error": "On magnetic metals in our tests, it missed measured formation enthalpies by 0.08 eV per atom and volumes by 2% on average. Its competing phases and elements may have used any of our builds. Put on one zero, their energies agreed within 0.13 meV per atom in nine of ten, but about one magnetic run in fifty ended in another state."}, "notes": ["A learned potential took the relaxation's first steps, and DFT finished it. No distortion of lower symmetry was looked for, except any that an order of spins or orbitals brings, so the crystal may be unstable against one.", "The values with spin–orbit coupling rest on a further run, with no atom moved and the spins started along c. All the others leave it out.", "The hull is built from a list of measured and predicted phases of these elements, in the same method. Most of those were relaxed by a learned potential and then loosely by DFT, which in a few left the potential's cell as it was.", "In our tests the cohesive energies of 22 transition metals missed by 0.4 eV per atom on average, and a compound carries its elements' errors in proportion.", "The states at the Fermi level are averaged over about 0.1 eV.", "A label such as Ir1 counts that element's sites, in the structure's order.", "Our list of phases has no other structure of this formula, so none was compared.", "r²SCAN can give a metal moments that are too large, or that the real one lacks, and can choose the wrong order."], "values": {"formation_energy_eV_per_atom": -0.576, "energy_above_hull_meV_per_atom": 95, "cohesive_energy_eV_per_atom": 4.95, "band_gap_eV": 0.0, "states_at_fermi_level_per_eV_per_atom": 0.56, "unenhanced_sommerfeld_coefficient_mJ_per_K2_per_mol_of_atoms": 1.31, "density_g_per_cm3": 9.54, "volume_Å3_per_atom": 19.1, "magnetic_order": "antiferromagnetic", "kind_of_order_is_decided_in_this_method": true, "net_moment_μB_per_formula_unit": 0.0, "formation_energy_with_spin_orbit_eV_per_atom": -0.569, "band_gap_with_spin_orbit_eV": 0.0, "states_at_fermi_level_with_spin_orbit_per_eV_per_atom": 0.55, "dimensions_of_bonding": 3, "is_polar": false, "nearest_neighbours_Å": {"Ir–Ge": 2.49, "Mn–Ge": 2.55, "Sr–Ge": 3.28}, "neighbours": {"Sr": "8 Ge (4 at 3.28 and 4 at 3.34 Å), 6 Ir (4 at 3.29 and 2 at 3.40 Å) and 2 Mn at 3.40 Å", "Mn": "4 Ge at 2.55 Å, 4 Ir at 3.03 Å and 4 Sr at 3.40 Å", "Ir1": "4 Ge at 2.55 Å, 4 Mn at 3.03 Å and 4 Sr at 3.40 Å", "Ir2": "5 Ge (4 at 2.49 and 1 at 2.56 Å) and 4 Sr at 3.29 Å", "Ge1 and Ge2": "4 Ir at 2.49 Å, 4 Ge at 3.03 Å and 4 Sr at 3.34 Å", "Ge3": "2 Mn at 2.55 Å, 3 Ir (2 at 2.55 and 1 at 2.56 Å) and 4 Sr at 3.28 Å"}, "shortest_distances_of_other_pairs_Å": {"Ir–Ir": 3.96}, "lowest_mixture_of_other_formulas": [{"formula": "SrIr2Ge2", "space_group": "I4/mmm", "share_of_atoms": 0.75, "formation_energy_eV_per_atom": -0.721, "structure_is_from": "the Materials Project"}, {"formula": "SrMn2Ge2", "space_group": "I4/mmm", "share_of_atoms": 0.25, "formation_energy_eV_per_atom": -0.521, "structure_is_from": "the Materials Project"}], "energy_above_that_mixture_meV_per_atom": 95}, "structure": {"cell": {"a": 4.282, "c": 10.416}, "sites": [["Sr", "2g", 0, 0.5, 0.2536], ["Mn", "1a", 0, 0, 0], ["Ir", "1b", 0.5, 0.5, 0], ["Ir", "2g", 0, 0.5, 0.6224], ["Ge", "1c", 0.5, 0.5, 0.5], ["Ge", "1d", 0, 0, 0.5], ["Ge", "2g", 0, 0.5, 0.8678]], "relaxed_in": "r²SCAN", "before_relaxation": {"source": "a calculated one from the Alexandria database", "space_group": "P-4m2", "cell": {"a": 4.301, "c": 10.464}, "sites": [["Sr", "2g", 0, 0.5, 0.252], ["Mn", "1a", 0, 0, 0], ["Ir", "1b", 0.5, 0.5, 0], ["Ir", "2g", 0, 0.5, 0.6237], ["Ge", "1c", 0.5, 0.5, 0.5], ["Ge", "1d", 0, 0, 0.5], ["Ge", "2g", 0, 0.5, 0.8704]]}}, "notes_on_the_results": {"notes": ["The formation energy is relative to fcc Sr (ferromagnetic in r²SCAN, unlike the real metal; the moments lower that metal by about 8 meV per Sr atom), antiferromagnetic δ-Mn (lower in r²SCAN than its usual form), fcc Ir and diamond Ge."]}, "run_times": {"relaxation_and_ground_state": ["The learned potential PET-OMat, first guess at the structure, which DFT may not use (10 atoms): 10 s on 4 vCPUs (Intel Xeon).", "r²SCAN single point, 3 runs (10 atoms, spin-polarised): from 37 s (64 k-points) to 48 s (256 k-points, light settings) on 4 vCPUs (Intel Xeon), summing to 2.1 min.", "r²SCAN single point, 11 runs (spin-polarised): from 15 s (10 atoms, 486 k-points) to 61 s (40 atoms, 64 k-points, light settings) on 16 vCPUs, summing to 5.8 min.", "r²SCAN relaxation, 2 runs (spin-polarised): 17 s (10 atoms, 196 k-points, 5 steps) and 46 s (20 atoms, 108 k-points, 4 steps) on 16 vCPUs (AMD EPYC).", "r²SCAN single point with band energies (20 atoms, 256 k-points, bands at 77 k-points, spin-polarised): 63 s on 16 vCPUs (AMD EPYC).", "r²SCAN single point with density of states (20 atoms, 50 k-points, 400-point k-mesh for the density of states, spin-polarised): 33 s on 16 vCPUs (AMD EPYC).", "r²SCAN+SOC single point with density of states (20 atoms, 50 k-points, 400-point k-mesh for the density of states): 59 s on 16 vCPUs (AMD EPYC).", "Together these used 2.7 vCPU-hours."]}}